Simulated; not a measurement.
{"formula": "SrS", "space_group": "Fm-3m", "property": "point defect", "of": {"defect": "Ba on Sr's site"}, "method": {"name": "HSE06 supercell at one k-point, with the atoms held where r²SCAN+rVV10 left them after a search in PBEsol, and corrected for its size", "program": "VASP 6.6.1, with our DFT code for the band gap and the permittivities, and pydefect 0.10.1 for the correction", "known_error": "This sort of defect wasn't checked systematically, but donors' levels deeper than 0.1 eV were 0.3 eV from measured ones on average, and anion vacancies' 0.5 eV."}, "notes": ["Charges from +2 to −2 were calculated, in a supercell of 54 atoms whose images lie 12.8 Å apart. There, at one mean-value k-point, away from Γ, VASP relaxed 16 defect structures with PBEsol, and then, with r²SCAN+rVV10, the best at each charge that the defect held. A relaxation stops, often at its first step in the second functional, once it is predicted to gain under 4 meV more in the first or 8 meV in the second, and that gain is counted. One that runs out of steps may have up to 50 meV left. The size correction (after Kumagai and Oba) uses a static permittivity of 10.2.", "VASP then ran HSE06 on one of the defect's structures and on the perfect cell, with the atoms held. Those are the states that were stable in r²SCAN or might become so, and the hybrid hasn't tested any other charge. The valence-band top is the perfect cell's highest level, moved by r²SCAN's step from its k-point to the true top, and the gap of 3.4 eV is HSE06's by our DFT code.", "An electron that might trap itself beside it wasn't sought. Only the nearest neighbours are listed, so longer bonds may be left out.", "The remaining notes are on the crystal's structure and ground state.", "The gap in r²SCAN+rVV10 is typically 20 to 30% too narrow, by our tests."], "caution": "Some of these results are doubtful; see the notes after them.", "values": {"host_band_gap_eV": 3.45, "stable_charges": [0], "transition_levels": []}, "structure": {"cell": {"a": 6.016}, "sites": [["Sr", "4a", 0, 0, 0], ["S", "4b", 0.5, 0.5, 0.5]], "relaxed_in": "r²SCAN+rVV10", "starting_structure": "a measured one from the Crystallography Open Database"}, "ground_state": {"method": "r²SCAN+rVV10", "program": "our DFT code", "energy_above_hull_meV_per_atom": 0, "magnetic_order": "none"}, "notes_on_the_results": {"notes": ["The defect is neutral at every Fermi level, with no level found in the gap. No positive state was found to be stable in the gap. No negative state was found to be stable in the gap.", "Counting from the valence-band top, the study from r²SCAN+rVV10's energies, in the same gap, has no level in the gap.", "At a charge of 0, it has 6 S at 3.09 Å, where Sr had 6 S at 3.01 Å.", "HSE06 often makes so wide a gap too narrow, by a few tenths of an eV or, in the widest, by over 2 eV, so levels may lie further from one edge or both than is given, and one just inside the true gap may be missed."]}, "run_times": {"this_property": ["Our DFT code, r²SCAN single point, 2 runs (2 atoms): 4 s (9×9×9 k-mesh) and 6 s (6×6×6 k-mesh) on 4 vCPUs (AMD EPYC).", "Our DFT code, r²SCAN single point with band energies, 3 runs (2 atoms): from 4 s (6×6×6 k-mesh, bands at 46 k-points) to 4 s (7×7×7 k-mesh, bands at 4 k-points) on 4 vCPUs (AMD EPYC), summing to 12 s.", "Our DFT code, HSE06 single point (2 atoms, 6×6×6 k-mesh): 4 s on 16 vCPUs (AMD EPYC).", "Our DFT code, r²SCAN DFPT Γ-point phonons, permittivity and Born charges with their ground state (2 atoms, 6×6×6 k-mesh, further k-points of its own for the field's response): 7 s on 4 vCPUs (AMD EPYC).", "pydefect, finite-size charge corrections, 15 runs: 2 to 4 s each on 4 vCPUs (AMD EPYC), summing to 44 s.", "Its runs, timed or not, include those on the perfect crystal, and the semilocal search for the defect's structures."]}}